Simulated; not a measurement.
{"series": "Pd in the voids of amorphous alloys that are about half Co", "what_changes": "the other metal", "about": "These values are gathered from the members' own records, and the series may have further members that aren't given here. A pair of members is compared in the methods that have both. The methods disagree on it if two put it in opposite orders, each by more than any stated margin, and it's otherwise too close to tell if one is within that margin. Signs are counted likewise. A percentage is null where the mean size is within the margin. Agreement between methods doesn't show that they're right.", "quantities": [{"quantity": "the mean solution energy of an extra atom that was put into a void, against its element, in eV", "methods_and_checks": ["Plane-wave PAW DFT, on paths that a learned potential proposed, in cells of 100 to 120 atoms that learned potentials quenched. The other methods are single points on them, and PBEsol's and RPBE's are scaled to their own volumes. This missed its check. In 16 scored cases in glasses of metals alone, the main method's mean barrier was on average 48% from the measured activation energy of diffusion (Hahn et al., 1987; Dörner and Mehrer, 1991; Sharma et al., 1994; Faupel et al., 2003; Rigoni et al., 2024), and too low in all, where our mark was 20%. So these single hops' barriers and rates shouldn't be taken for those of long-range diffusion. Changes between guests in one glass were off by a mean of 0.18 eV, or 65% of their measured size, and 8 of the 8 over 0.3 eV had the right sign. Ag's mean barrier in CuZr was 32% over a doubtful measurement that we had set aside beforehand. No solution energy was checked. Sites differ, so in nitrides and carbides a case's mean solution energy has a standard error of about 0.24 eV (34% of its typical size), and its mean barrier one of 0.23 eV (18%). In other hosts those are 0.16 eV (26%) and 0.18 eV (16%)."], "members": [{"member": "amorphous Co₅₀Ti₅₀"}, {"member": "amorphous Co₅₀Zr₅₀"}, {"member": "amorphous Co₅₀Ta₅₀"}, {"member": "amorphous Co₅₅W₄₅"}]}, {"quantity": "the mean barrier of the lowest single hop that was found from where it came to rest, in eV", "methods_and_checks": ["Plane-wave PAW DFT, on paths that a learned potential proposed, in cells of 100 to 120 atoms that learned potentials quenched. The other methods are single points on them, and PBEsol's and RPBE's are scaled to their own volumes. This missed its check. In 16 scored cases in glasses of metals alone, the main method's mean barrier was on average 48% from the measured activation energy of diffusion (Hahn et al., 1987; Dörner and Mehrer, 1991; Sharma et al., 1994; Faupel et al., 2003; Rigoni et al., 2024), and too low in all, where our mark was 20%. So these single hops' barriers and rates shouldn't be taken for those of long-range diffusion. Changes between guests in one glass were off by a mean of 0.18 eV, or 65% of their measured size, and 8 of the 8 over 0.3 eV had the right sign. Ag's mean barrier in CuZr was 32% over a doubtful measurement that we had set aside beforehand. No solution energy was checked. Sites differ, so in nitrides and carbides a case's mean solution energy has a standard error of about 0.24 eV (34% of its typical size), and its mean barrier one of 0.23 eV (18%). In other hosts those are 0.16 eV (26%) and 0.18 eV (16%)."], "members": [{"member": "amorphous Co₅₀Ti₅₀"}, {"member": "amorphous Co₅₀Zr₅₀"}, {"member": "amorphous Co₅₀Ta₅₀"}, {"member": "amorphous Co₅₅W₄₅"}]}, {"quantity": "the mean energy at that hop's top, against the guest's element, in eV", "methods_and_checks": ["Plane-wave PAW DFT, on paths that a learned potential proposed, in cells of 100 to 120 atoms that learned potentials quenched. The other methods are single points on them, and PBEsol's and RPBE's are scaled to their own volumes. This missed its check. In 16 scored cases in glasses of metals alone, the main method's mean barrier was on average 48% from the measured activation energy of diffusion (Hahn et al., 1987; Dörner and Mehrer, 1991; Sharma et al., 1994; Faupel et al., 2003; Rigoni et al., 2024), and too low in all, where our mark was 20%. So these single hops' barriers and rates shouldn't be taken for those of long-range diffusion. Changes between guests in one glass were off by a mean of 0.18 eV, or 65% of their measured size, and 8 of the 8 over 0.3 eV had the right sign. Ag's mean barrier in CuZr was 32% over a doubtful measurement that we had set aside beforehand. No solution energy was checked. Sites differ, so in nitrides and carbides a case's mean solution energy has a standard error of about 0.24 eV (34% of its typical size), and its mean barrier one of 0.23 eV (18%). In other hosts those are 0.16 eV (26%) and 0.18 eV (16%)."], "members": [{"member": "amorphous Co₅₀Ti₅₀"}, {"member": "amorphous Co₅₀Zr₅₀"}, {"member": "amorphous Co₅₀Ta₅₀"}, {"member": "amorphous Co₅₅W₄₅"}]}]}